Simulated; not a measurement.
{"property": "capture of carriers at a defect's level", "host": "wurtzite GaN", "formula": "GaN", "space_group": "P6_3mc", "defect": "Mo on a site of Ga", "symbol": "Mo_Ga", "level": "(+3/+2)", "series": ["Capture at the levels of Mo_Ga in wurtzite GaN", "Capture at the (+3/+2) level of Mo_Ga in wurtzite GaN, alone and with a neighbouring defect", "Capture at the (+3/+2) level of defects on a site of Ga in wurtzite GaN", "Capture at the (+3/+2) level of Mo on a cation's site, in several hosts"], "method": "Every value is calculated by DFT, and not measured, in our plane-wave PAW DFT code. Each is under its method's name: the screened hybrid HSE06; DD-r²SCAN, which is r²SCAN with a share of 1/ε∞ = 0.184 of unscreened exact exchange; the middle-range hybrid HISS; or plain r²SCAN, whose gap is too narrow. The cell has 156 sites, on r²SCAN's lattice, with one mean-value k-point and smooth cutoffs centred on 480 eV (HSE06 and HISS) and 510 eV (DD-r²SCAN and r²SCAN). Each charge's start came from a search of many sites, shapes and spins in r²SCAN and HSE06. HSE06 relaxed those starts. To find two states that a downhill path joins, one charge's structure is then given the other charge and relaxed. Each method relaxed both states at those spins, and followed each along the line through the minima, with closed shells kept unpolarised. Lower electronic states were searched for at both minima's structures, and not at the other points. The points take a looser SCF tolerance than the default, which moved a test's energy by under 0.2 meV. Where the carrier leaves its orbital on the defect, the difference of the two curves is extended as a straight line. Levels have Kumagai and Oba's correction (Phys. Rev. B 89, 195205), and count from that method's own band edges. The ions beyond the cell are added, as a second vibration that a point charge displaces, to the relaxation energies, Huang–Rhys factors, light, barriers and cross-sections. Cross-sections follow Alkauskas, Yan and Van de Walle (Phys. Rev. B 90, 075202), on each method's anharmonic curves. All take HSE06's electron–phonon coupling with the bands within 26 meV of the edge, uncorrected for the cell's charge, and a point charge's Sommerfeld factor at HSE06's harmonic mean mass. That analysis is by our own code. There is no spin–orbit coupling, dispersion term, vibrational entropy or narrowing of the gap by vibrations.", "lab_check": {"result": "This kind missed most of the marks that were set before it was compared with measurements. Only its levels passed. The figures are HSE06's, mostly for Si, Ge and GaN, and no gate oxide or silicon nitride was checked.", "levels": "Passed in HSE06 and DD-r²SCAN, and missed in the other two. 55 of 57 were found, and missed by 0.13 eV on average (10% of the gap), and by up to 0.67. DD-r²SCAN's missed by 0.13, HISS's by 0.18 and r²SCAN's by 0.28. Differences within a host missed by 0.14 eV, which is 90% of their mean size, though those over 0.2 eV had the right sign in 93% of pairs. The only three in oxides (Ga₂O₃ and ZnO) were all about 0.4 eV too shallow (34 to 71% of their depth). HSE06's gaps of GaN and AlN are 8% too narrow, and the other hybrids' 5 to 16% too wide. Oxides' gaps may be further off.", "relaxation_energies": "Missed. 20 were too large by 0.17 eV on average (53% of the measured mean), as an offset and not a factor, and the other hybrids' were larger still. In GaN about 0.07 eV of that comes from how the measured ones are defined. Changes within a host were good to 28%, and those over 0.1 eV had the right sign in 96% of pairs. Ten phonon energies were 37% too low, largely as they leave out the ions beyond the cell.", "light": "Missed. All 16 energies were too low, by 0.45 eV on average (17%; DD-r²SCAN's missed by 12% and HISS's by 11%) and by up to 1.3 in ZnO, though changes over 0.2 eV within a host all had the right sign. Ten widths in GaN were within 11% on average, but their order was unreliable.", "cross_sections": "Missed badly. 30 of 44 got a value. The 16 that release under three times their relaxation energy were off by a median factor of 10, and by up to 10⁵. The other 14 were off by a median factor of about 6,000, and by up to 10¹⁰ or more, nearly all too low, as were all 7 at attractive centres.", "barriers": "Missed. The cross-sections' own had a value for only 11, which missed by 0.02 eV on average, or as much as their size. Of the 16 classical barriers on the curves, 8 were under 0.1 eV, and the rest were 0.12 to 2.3 eV. So a high barrier or a small cross-section here doesn't show that the real capture is slow."}, "known_error": "A random sample, of 69 levels of 25 defects, was repeated in HSE06 in a cell about twice as large, at one k-point. In gaps over 2 eV the levels moved by 0.3% of the gap on average, the relaxation energies by 1.5% of their mean and the barriers by 5% of theirs. In narrower gaps those were 1.3%, 7% and 27%, the last mostly in a few cases. Cross-sections typically moved under twofold, but at worst by over 10⁵ (in Ge). By the later, fuller set of those repeats, about one in nine distances between the minima, and one in seven Huang–Rhys factors, moved by 10% or more. Searching 26 crossings in all coordinates changed their barriers by about 20% of their mean, and lowered 5 by over 0.1 eV. In a small cell, VASP's HSE06 repeated 172 sums of the two relaxation energies to 0.3% of their mean in the wider gaps, and to 0.5% in the narrower. In one more it ended in another electronic state, and was 55% higher. A barrier that rests on an extended curve is rough. Searching 47 defects again, with three times the random moves, found a state that was over 0.1 eV lower at 5 of their 154 stable charges (3%), all in oxides.", "definitions": "Q is the mass-weighted distance along the straight line from the higher charge's minimum (x = 0) to the lower's (x = 1). A charge's relaxation energy is its energy at the other's structure above its own minimum. Its phonon energy is from the cell's curvature along Q about that minimum, and its Huang–Rhys factor counts the phonons in its relaxation. A barrier on the curves is the least classical energy at which the two states meet, with the carrier at its band's edge. Tunnelling or a crossing off the line can make a real activation energy far lower, and a repulsive centre's field adds to it. Marcus's is (released − λ)²/4λ, for the mean relaxation energy λ, where the two are within twofold. A capture is inverted if it releases more than the final charge's relaxation energy. Light's energies are vertical ones, between the level and that band's edge. They're given where they lie in the gap and both charges keep the carrier on the defect, and don't show that it glows. A width is at half height, for a Gaussian. It takes one vibration along the line for all those in the cell, and so is narrower than they would give wherever soft and stiff ones both take part. A cross-section is for direct capture by many phonons alone, into one final structure, and is the coefficient over √(3kT/m), with the density-of-states mass. It leaves out capture through excited or hydrogen-like states, other vibrations, Auger capture and light, so a real one can be far larger. The carrier is taken to be in its band, though many oxides trap holes by themselves. A host's atom between the sites, with an empty site beside it, has sometimes just swung aside by about 1 Å, with its bonds whole. A small v is a vacancy.", "band_gap_eV": {"HSE06": 3.21, "DD-r²SCAN": 3.69, "HISS": 4.06, "r²SCAN": 2.36}, "level_above_valence_band_eV": {"HSE06": 0.85, "DD-r²SCAN": 1.01, "HISS": 0.97, "r²SCAN": 0.46}, "distance_between_the_minima_u½Å": {"HSE06": 1.24, "DD-r²SCAN": 1.25, "HISS": 1.31, "r²SCAN": 1.18}, "longest_move_of_an_atom_Å": {"HSE06": 0.07, "DD-r²SCAN": 0.07, "HISS": 0.08, "r²SCAN": 0.07}, "part_of_each_relaxation_energy_from_ions_beyond_the_cell_eV": 0.14, "states": [{"charge": 3, "net_spin_μB": 0, "structure_in_HSE06": "One Mo lies on a 4-fold site of Ga, with 4 N at 1.85 to 1.86 Å.", "relaxation_energy_eV": {"HSE06": 0.62, "DD-r²SCAN": 0.64, "HISS": 0.71, "r²SCAN": 0.55}, "phonon_energy_meV": {"HSE06": 52, "DD-r²SCAN": 52, "HISS": 54, "r²SCAN": 50}, "Huang_Rhys_factor": {"HSE06": 11.0, "DD-r²SCAN": 11.0, "HISS": 12.0, "r²SCAN": 9.6}}, {"charge": 2, "net_spin_μB": 1, "structure_in_HSE06": "One Mo lies on a 4-fold site of Ga, with 4 N at 1.90 to 1.93 Å.", "relaxation_energy_eV": {"HSE06": 0.63, "DD-r²SCAN": 0.65, "HISS": 0.73, "r²SCAN": 0.56}, "phonon_energy_meV": {"HSE06": 51, "DD-r²SCAN": 52, "HISS": 53, "r²SCAN": 50}, "Huang_Rhys_factor": {"HSE06": 11.0, "DD-r²SCAN": 11.0, "HISS": 13.0, "r²SCAN": 10.0}}], "electron_capture": {"reaction": "Mo_Ga(+3) + e⁻ → Mo_Ga(+2)", "centre": "attractive", "energy_released_eV": {"HSE06": 2.36, "DD-r²SCAN": 2.68, "HISS": 3.09, "r²SCAN": 1.9}, "barrier_rests_on_an_extended_curve_in": "HSE06, DD-r²SCAN, HISS and r²SCAN", "Marcus's_barrier_eV": {"HSE06": 1.2, "DD-r²SCAN": 1.61, "HISS": 1.95, "r²SCAN": 0.82}, "emitted_light_eV": {"HSE06": 1.73, "DD-r²SCAN": 2.03, "HISS": 2.36, "r²SCAN": 1.34}, "its_width_at_0_K_eV": {"HSE06": 0.46, "DD-r²SCAN": 0.47, "HISS": 0.5, "r²SCAN": 0.44}, "absorbed_light_that_frees_the_carrier_eV": {"HSE06": 2.99, "DD-r²SCAN": 3.32, "HISS": 3.8}, "doubts_on_the_cross_section": "In HSE06 the capture releases over three times its relaxation energy, where one vibration gives far too little, and other routes usually take over. The coupling along the line is very weak, as it is where symmetry forbids it, so other vibrations, or a band just past the edge, may carry the capture. An attractive centre often captures much faster through its hydrogen-like states.", "direct_multiphonon_cross_section_at_300_K_cm²": {"HSE06": "under 1e-24", "DD-r²SCAN": "under 1e-24", "HISS": "under 1e-24", "r²SCAN": "under 1e-24"}, "in_HSE06": {"coupling_eV_per_u½Å": 0.0001, "coupling_taken_at": "Mo_Ga(+2)", "Sommerfeld_factor_at_300_K": 22.0}}, "hole_capture": {"reaction": "Mo_Ga(+2) + h⁺ → Mo_Ga(+3)", "centre": "repulsive", "energy_released_eV": {"HSE06": 0.85, "DD-r²SCAN": 1.01, "HISS": 0.97, "r²SCAN": 0.46}, "barrier_on_the_curves_eV": {"HSE06": 0.02, "DD-r²SCAN": 0.06, "HISS": 0.02, "r²SCAN": 0.0}, "Marcus's_barrier_eV": {"HSE06": 0.02, "DD-r²SCAN": 0.05, "HISS": 0.02, "r²SCAN": 0.0}, "emitted_light_eV": {"HSE06": 0.23, "DD-r²SCAN": 0.37, "HISS": 0.26}, "absorbed_light_that_frees_the_carrier_eV": {"HSE06": 1.48, "DD-r²SCAN": 1.66, "HISS": 1.69, "r²SCAN": 1.03}, "doubts_on_the_cross_section": "The coupling along the line is very weak, as it is where symmetry forbids it, so other vibrations, or a band just past the edge, may carry the capture. The coupling is that of one of several orbitals of nearly the same energy, so the carrier's own may differ. A point charge overstates the repulsion of so heavy or weakly screened a carrier.", "direct_multiphonon_cross_section_at_300_K_cm²": {"HSE06": 3.5e-22, "DD-r²SCAN": 1.8e-22, "HISS": 3.5e-22, "r²SCAN": 4.1e-22}, "its_range_among_the_hybrids_in_decades": 0.3, "in_HSE06": {"coupling_eV_per_u½Å": 0.0012, "coupling_taken_at": "Mo_Ga(+3)", "Sommerfeld_factor_at_300_K": 7.2e-05, "coefficient_at_300_K_cm³_per_s": 3.5e-15, "cross_section_cm²": {"150 K": 1.8e-23, "450 K": 1.4e-21}, "its_activation_energy_near_300_K_eV": 0.1}}, "agreement_between_methods": {"the_level_lies": {"in the gap's lower half": "HSE06, DD-r²SCAN, HISS and r²SCAN"}, "the_lower_barrier_on_the_curves_is": {"the hole's": "HSE06, DD-r²SCAN, HISS and r²SCAN"}, "the_electron's_capture_is": {"inverted": "HSE06, DD-r²SCAN, HISS and r²SCAN"}, "the_hole's_capture_is": {"inverted": "HSE06, DD-r²SCAN and HISS", "not inverted": "r²SCAN"}, "range_of_λ_among_the_hybrids_as_percent_of_its_mean": 14}, "atoms_in_HSE06": {"orbital_that_takes_the_carrier": "By Löwdin's projections at x = 0.5 and one k-point, which can make like atoms differ, it has 60% on Mo1 (mostly d) and 6% on N1 (mostly p), and 2% on the half of the atoms that is furthest from the defect.", "bonds_and_near_distances_that_change_most_Å_from_+3_to_+2": ["N1–Mo1 1.852 → 1.931", "Ga1–N4 2.094 → 2.023", "Ga2–N2 2.094 → 2.025", "N1–Ga4 2.092 → 2.025", "Ga5–N1 2.092 → 2.025", "N2–Ga3 2.073 → 2.011"], "columns": "atom | place at x = 0, in Å from the defect's middle | move to x = 1, in Å | moments at x = 0 and 1, in μB | Bader charges likewise", "nearest_atoms": ["Mo1 | 0.00 0.00 0.00 | 0.00 0.01 -0.02 | 0.00 0.73 | 2.35 2.14", "N1 | 0.00 0.00 1.85 | 0.00 0.01 0.05 | 0.00 0.04 | -1.49 -1.56", "N2 | 1.53 -0.88 -0.58 | 0.03 -0.05 -0.03 | 0.00 0.03 | -1.51 -1.56", "N3 | 0.00 1.76 -0.59 | 0.00 0.07 0.01 | 0.00 0.02 | -1.51 -1.56", "N4 | -1.53 -0.88 -0.59 | -0.03 -0.05 -0.03 | 0.00 0.03 | -1.51 -1.56", "Ga1 | -1.61 -0.93 -2.68 | -0.01 0.00 0.04 | 0.00 0.01 | 1.70 1.69", "Ga2 | 1.61 -0.93 -2.68 | 0.01 0.00 0.04 | 0.00 0.01 | 1.70 1.69", "Ga3 | 1.60 -2.85 0.05 | 0.00 0.02 0.00 | 0.00 0.01 | 1.69 1.69", "Ga4 | -1.68 -0.97 2.65 | 0.04 0.03 -0.01 | 0.00 0.01 | 1.69 1.69", "Ga5 | 1.68 -0.97 2.65 | -0.04 0.03 -0.01 | 0.00 0.01 | 1.69 1.69"]}, "curves_in_HSE06": {"columns": "x | Q in u½Å | the cell's energy in eV above its own minimum, of Mo_Ga(+3) | of Mo_Ga(+2). Brackets mark a point that the curve leaves out, as one charge's electrons are changing their state there or before it, and a dash one that wasn't obtained.", "points": ["-2.20 | -2.73 | 2.610 | –", "-1.08 | -1.34 | 0.607 | 2.151", "-0.53 | -0.66 | 0.144 | 1.159", "0.00 | 0.00 | 0.000 | 0.490", "0.25 | 0.31 | 0.031 | 0.275", "0.50 | 0.62 | 0.122 | 0.122", "0.75 | 0.93 | 0.272 | 0.030", "1.00 | 1.24 | 0.480 | 0.000", "1.54 | 1.90 | 1.112 | 0.139", "2.12 | 2.62 | 2.065 | 0.598", "2.71 | 3.36 | 3.308 | 1.398", "3.33 | 4.13 | (4.820) | 2.597"]}, "host_crystal": {"primitive_cell_Å": ["3.1839 0.0000 0.0000", "-1.5920 2.7574 0.0000", "0.0000 0.0000 5.1846"], "supercell_matrix": [[3, -1, 1], [-2, -3, 2], [1, -2, -2]], "nearest_image_Å": 12.6, "means_over_directions_in_r²SCAN": {"optical_permittivity": 5.43, "static_permittivity": 9.95, "mean_longitudinal_optical_phonon_meV": 91}, "masses_of_one_band_and_valley_in_HSE06": {"electron": {"density_of_states": 0.2, "harmonic_mean": 0.2}, "hole": {"density_of_states": 1.4, "harmonic_mean": 0.51}}}, "run_times": ["HSE06 relaxation and search for lower electronic states in our DFT code, 3 runs (156 atoms): 18 to 33 s each on one H200.", "HSE06 in our DFT code: both charges' relaxations, the points of both curves, and the searches for lower electronic states (156 atoms): 201 s on one H200.", "HSE06 relaxation of the perfect supercell, and band edges in the primitive cell, in our DFT code (156 atoms): 19 s on one H200.", "HSE06 electron–phonon couplings with the band edges in our DFT code (156 atoms): 132 s on one H200.", "DD-r²SCAN in our DFT code: both charges' relaxations, the points of both curves, and the searches for lower electronic states (156 atoms): 221 s on one H200.", "DD-r²SCAN relaxation of the perfect supercell, and band edges in the primitive cell, in our DFT code (156 atoms): 17 s on one H200.", "HISS in our DFT code: both charges' relaxations, the points of both curves, and the searches for lower electronic states (156 atoms): 293 s on one H200.", "HISS relaxation of the perfect supercell, and band edges in the primitive cell, in our DFT code (156 atoms): 28 s on one H200.", "r²SCAN in our DFT code: both charges' relaxations, the points of both curves, and the searches for lower electronic states (156 atoms): 695 s on 32 vCPUs (Intel Xeon).", "r²SCAN relaxation of the perfect supercell, and band edges in the primitive cell, in our DFT code (156 atoms): 12 s on one H200."]}